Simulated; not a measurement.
{"formula": "SrSb2", "space_group": "Cmm2", "property": "plasma frequency and Fermi velocity", "method": {"name": "r²SCAN+rVV10", "program": "The DFT code and BoltzTraP2 26.3.1", "known_error": "In our tests on 28 metals, its plasma frequencies missed the measured ones by 13% in the median and were mostly too high, most of all in the magnets Fe and FeSn, at 1.7 and 2.6 times the measured."}, "notes": ["BoltzTraP2 interpolated the bands from 484 irreducible k-points. The sums over the Fermi surface are at 300 K, without spin–orbit coupling. The plasma frequency is Drude's, unscreened. All electrons are taken to have one mean free path λ, which isn't calculated. Correlations that make electrons heavier are left out."], "caution": "The crystal's structure or ground state is in some doubt; see the notes after the results.", "structure": {"cell": {"a": 4.3, "b": 18.25, "c": 4.843}, "sites": [["Sr", "4e", 0, 0.1429, 0], ["Sb", "2a", 0, 0, 0.4929], ["Sb", "2b", 0, 0.5, 0.0817], ["Sb", "4e", 0, 0.3041, 0.5009]], "relaxed_in": "r²SCAN+rVV10", "starting_structure": "a calculated one from the Alexandria database"}, "values": {"plasma_frequency_eV": 2.06, "rms_fermi_velocity_1e5_m_per_s": 4.94, "resistivity_times_mean_free_path_1e-16_ohm_m2": 59.2, "lowest_plasma_frequency_eV": 1.99, "highest_plasma_frequency_eV": 2.11, "resistivity_times_mean_free_path_along_best_axis_1e-16_ohm_m2": 56.2, "resistivity_times_mean_free_path_along_worst_axis_1e-16_ohm_m2": 62.8}, "ground_state": {"method": "r²SCAN+rVV10", "program": "dft", "energy_above_hull_meV_per_atom": 18, "magnetic_order": "none"}, "notes_on_the_results": {"notes": ["The plasma frequency is 2.11 eV along b, 2.08 along c and 1.99 along a, with a root mean square of 2.06. On their own k-mesh, these sums have 0.21 states per eV and atom at the Fermi level.", "The resistivity times λ is 56.2 × 10⁻¹⁶ Ω m² along b, 58.9 along a and 62.8 along c, with a harmonic mean of 59.2.", "The remaining notes are on the crystal's structure and ground state.", "The crystal lies 18 meV per atom above another structure of this formula, one from the Materials Project in space group P2_1/m."]}, "run_times": {"this_property": ["r²SCAN+rVV10 single point with band energies, 5 runs (6 atoms, 216 k-points): from 11 s (bands at 96 k-points) to 23 s (bands at 484 k-points) on 16 vCPUs, summing to 79 s.", "BoltzTraP2, band interpolation and Boltzmann transport, 3 runs (6 atoms, 4 bands): from 3 s (484 irreducible k-points) to 4 s (192 irreducible k-points) on 4 vCPUs (AMD EPYC), summing to 11 s.", "Together these used 22 vCPU-minutes."]}}